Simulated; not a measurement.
{"formula": "LaCo2Al9", "space_group": "P6/mmm", "property": "optical response and colour of a metal", "method": {"name": "r²SCAN", "program": "dft", "known_error": "In our tests on 21 metals, its reflectance near 633 nm missed the measured one by 4 percentage points in the median, but by 19 to 28 in copper, TiN and AuAl₂, and in an earlier test by 38 in VN."}, "notes": ["The spectrum is that of independent particles, without local fields or spin–orbit coupling. The free electrons' damping isn't calculated, but taken as 0.1 eV. The transitions between bands are smeared by 0.1 eV, and their lifetimes, which would smooth peaks and dips, are left out.", "A reflectance is a flat surface's at normal incidence, and the colour is that of its mirror reflection in daylight. They and ε are means over polarisations. The film is free-standing and has that mean ε, and the sunlight is AM1.5G. The sphere is far smaller than the wavelength, and a value for a range is a mean over photon energy. The dip is the lowest clear local minimum from 390 to 750 nm, and its place is only rough.", "r²SCAN misplaces the f levels of La, so the transitions from or to them are unreliable.", "The lowest plasmon is taken as the first energy at which ε₁ rises through zero with an ε₂ under 2, or under 5 if that zero is sharp. The strongest peak of energy loss can lie far higher. Over 8 eV ε₁ often grazes zero, so the plasmon can be many eV wide, and another zero could have counted. Its energy hasn't been tested against measurement."], "structure": {"cell": {"a": 7.784, "c": 3.899}, "sites": [["La", "1a", 0, 0, 0], ["Co", "2c", "1/3", "2/3", 0], ["Al", "3f", 0.5, 0, 0], ["Al", "6m", 0.2137, 0.4274, 0.5]], "relaxed_in": "r²SCAN", "starting_structure": "a calculated one, made by putting other elements into a structure from the Materials Project or the Crystallography Open Database and relaxing it with the learned potential PET-OMat"}, "values": {"unscreened_plasma_energy_of_free_electrons_eV": 2.12, "polarisation_of_plasmon_and_onset": "none, as they are those of the mean ε", "lowest_plasmon_eV": 15.07, "interband_onset_eV": null, "reflectance_percent": {"450 nm": 51, "550 nm": 60, "633 nm": 62, "650 nm": 62}, "permittivity_at_633_nm": {"ε1": -2.4, "ε2": 33}, "dip_in_reflectance": {"wavelength_nm": 460, "reflectance_percent": 50}, "interband_ε2": {"0.5 eV": 36, "0.75 eV": 26, "1 eV": 29, "1.25 eV": 38, "1.5 eV": 48, "2 eV": 32, "3 eV": 20, "5 eV": 8.1}, "plasmonic_quality_−ε1/ε2_at_633_nm": 0.07, "colour_CIELAB": {"L*": 82, "a*": 1, "b*": 8, "C*": 8}, "sunlight_absorbed_by_an_opaque_piece_percent": 41, "daylight_through_a_10_nm_film_percent": 19, "width_of_hyperbolic_range_eV": 0.0, "absorption_of_a_small_sphere_in_water_um2_per_um3": {"400 to 700 nm": 12, "700 to 1350 nm": 2.6}, "mean_interband_ε2_from_800_to_2500_nm": 34}, "ground_state": {"method": "r²SCAN", "program": "dft", "energy_above_hull_meV_per_atom": 0, "magnetic_order": "none"}, "notes_on_the_results": {"notes": ["The free electrons' plasma energy is 2.12 eV (2.1 across c and 2.2 along c). The mean ε₁ first rises through zero at 0.37 eV, but with an ε₂ of 56 that is too damped to count as a plasmon. The lowest zero that is sharp, or has little loss, is the plasmon at 15.07 eV.", "Up to 8 eV, the mean ε₂ of the transitions between bands has a local peak of 48 at 1.5 eV. It is already over 1 at 0.3 eV, the lowest energy that is looked at, so no onset is given. A clear window, in which it stays under 1 just above the plasmon, is looked for only where the plasmon lies under 5 eV.", "At 633 nm, by axis, ε is −5.1 + 35i across c and 3.0 + 28i along c. Depending on the polarisation, it reflects 65% across c and 58% along c, a contrast of 7 points.", "The absorption of a small sphere of it in water has no strong, clear peak between 0.5 and 5 eV, but rises to 59 μm² per μm³ by 5 eV. The sphere's plasmon needs ε₁ near −3.5 and a small ε₂.", "From 1.65 eV to 2.75 eV, ε₁ is negative for one polarisation and positive for another, and that is the widest of several such stretches. But to count as hyperbolic it has to be larger in size than ε₂ in both, and no such range is 0.05 eV wide. Within that stretch it comes nearest at 2.32 eV, where ε is −7.1 + 18i across c and 4.3 + 22i along c."]}, "run_times": {"this_property": ["r²SCAN single point with independent-particle optics (12 atoms, 396 k-points, 83 empty bands, k·p interpolation between the k-points): 21 min on 4 vCPUs (AMD EPYC)."]}}